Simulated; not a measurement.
{"formula": "NbFe4Pd", "space_group": "F-43m", "property": "optical response and colour of a metal", "method": {"name": "r²SCAN", "program": "dft", "known_error": "In our tests on 21 metals, its reflectance near 633 nm missed the measured one by 4 percentage points in the median, but by 19 to 28 in copper, TiN and AuAl₂, and in an earlier test by 38 in VN."}, "notes": ["The spectrum is that of independent particles, without local fields or spin–orbit coupling. The free electrons' damping isn't calculated, but taken as 0.1 eV. The transitions between bands are smeared by 0.1 eV, and their lifetimes, which would smooth peaks and dips, are left out.", "A reflectance is a flat surface's at normal incidence, and the colour is that of its mirror reflection in daylight. They and ε are means over polarisations. The film is free-standing and has that mean ε, and the sunlight is AM1.5G. The sphere is far smaller than the wavelength, and a value for a range is a mean over photon energy. The dip is the lowest clear local minimum from 390 to 750 nm, and its place is only rough.", "These are the figures of the magnetic order that is given, and can change much with that order. The plasma energy and colour can be far off if the moments are false.", "The lowest plasmon is taken as the first energy at which ε₁ rises through zero with an ε₂ under 2, or under 5 if that zero is sharp. The strongest peak of energy loss can lie far higher. Over 8 eV ε₁ often grazes zero, so the plasmon can be many eV wide, and another zero could have counted. Its energy hasn't been tested against measurement.", "The remaining notes are on the crystal's structure and ground state.", "r²SCAN puts the magnetic metals Cr, Fe and Co too low in energy beside many of their compounds, so one that has been made can seem unstable, most of all where that element is among its competing phases.", "r²SCAN can give a metal moments that are too large, or that the real one lacks, and can choose the wrong order."], "structure": {"cell": {"a": 6.82}, "sites": [["Nb", "4a", 0, 0, 0], ["Fe", "16e", 0.6259, 0.6259, 0.6259], ["Pd", "4c", 0.25, 0.25, 0.25]], "relaxed_in": "r²SCAN", "starting_structure": "a calculated one from the Alexandria database"}, "values": {"unscreened_plasma_energy_of_free_electrons_eV": 2.81, "lowest_plasmon_eV": 9.56, "interband_onset_eV": null, "reflectance_percent": {"450 nm": 54, "550 nm": 62, "633 nm": 59, "650 nm": 59}, "permittivity_at_633_nm": {"ε1": -0.69, "ε2": 27}, "dip_in_reflectance": {"wavelength_nm": 400, "reflectance_percent": 51}, "interband_ε2": {"0.5 eV": 90, "0.75 eV": 76, "1 eV": 56, "1.25 eV": 47, "1.5 eV": 40, "2 eV": 28, "3 eV": 17, "5 eV": 9.4}, "plasmonic_quality_−ε1/ε2_at_633_nm": 0.03, "colour_CIELAB": {"L*": 82, "a*": -2, "b*": 6, "C*": 6}, "sunlight_absorbed_by_an_opaque_piece_percent": 38, "daylight_through_a_10_nm_film_percent": 18, "absorption_of_a_small_sphere_in_water_um2_per_um3": {"400 to 700 nm": 13, "700 to 1350 nm": 3.5}, "mean_interband_ε2_from_800_to_2500_nm": 60}, "ground_state": {"method": "r²SCAN", "program": "dft", "energy_above_hull_meV_per_atom": 52, "magnetic_order": "ferrimagnetic"}, "notes_on_the_results": {"notes": ["The mean ε₁ first rises through zero at 0.27 eV, but with an ε₂ of 99 that is too damped to count as a plasmon. The lowest zero that is sharp, or has little loss, is the plasmon at 9.56 eV.", "Up to 8 eV, the mean ε₂ of the transitions between bands has a local peak of 90 at 0.6 eV. It is already over 1 at 0.3 eV, the lowest energy that is looked at, so no onset is given. A clear window, in which it stays under 1 just above the plasmon, is looked for only where the plasmon lies under 5 eV.", "The absorption of a small sphere of it in water has no strong, clear peak between 0.5 and 5 eV, but rises to 51 μm² per μm³ by 5 eV. The sphere's plasmon needs ε₁ near −3.5 and a small ε₂."]}, "run_times": {"this_property": ["r²SCAN single point with independent-particle optics (6 atoms, 10×10×10 k-mesh, 109 bands, k·p interpolation between the k-points, spin-polarised): 1.8 min on 4 vCPUs (AMD EPYC)."]}}